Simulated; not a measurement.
{"defect": "a vacancy of O", "place": "4.3 Å into the amorphous HfO₂ from interface 1, amorphous La₂O₃ under amorphous HfO₂", "stack": "amorphous La₂O₃ on amorphous HfO₂", "series": ["the O vacancy in a stack of amorphous La₂O₃ on amorphous HfO₂, by its depth at interface 1, amorphous La₂O₃ under amorphous HfO₂"], "model": "The clean cell has 210 atoms and is 11.0 × 11.0 Å in the plane. It repeats 13 Å of amorphous La₂O₃ and 12 Å of amorphous HfO₂, with no vacuum. The periodic stack has 13 Å of amorphous La₂O₃ and 12 Å of amorphous HfO₂, with two abrupt interfaces and no hydrogen. Both glasses were melted and quenched together, with walls to keep their cations from mixing, on the learned potential NEP89, and then annealed on the learned potential PET-MAD, while a restraint kept the layers from polarising along the normal. This one was chosen from 8 that r²SCAN relaxed, by their energies, gaps, built-in fields and odd coordinations. r²SCAN aged it by keeping whichever of 280 local disturbances lowered it, and relaxed its atoms and its period at a fixed area. It is one model of many possible local structures.", "method": "Plane-wave PAW DFT in our DFT code, with waves that fade out about a cutoff of 510 eV and end at 561, the one k-point (¼, ¼, ¼) and 0.01 eV of Gaussian smearing. The meta-GGA r²SCAN and the screened hybrid HSE06 each relaxed all the atoms, at a fixed lattice. The learned potential PET-MAD, which knows no charge, relaxed 34 starts near this site and proposed 4 forms. Rough neutral single points, and then the relaxed states' orbitals, suggested which charges could be stable with the Fermi level between about -0.7 and 5.0 eV on HSE06's scale below. No charge past ±4 was tried, nor past ±2 in a cell that differs from the clean one only by an O atom or an added H. r²SCAN relaxed the likeliest forms, and some that were built by rule, with the charge +2, +1, 0 or −1. In each charge that it held, it also relaxed any new form among the lowest two that another learned potential found from those forms and 32 or more distortions. That search had two rounds, whose starts and forms are counted together, repeats included. The second had more and other distortions, and handed up to twice as many forms to r²SCAN. HSE06 relaxed the lowest of them and further starts, with the charge +2, +1, 0 or −1. Each charge's lowest state was then solved again, in every functional, with a free spin and a search for lower electronic states. A charge counts only if it stays at the defect. Its periodic images are removed by this study's own solution of Komsa and Pasquarello's model, with a Gaussian charge and a fitted dipole between layers of calculated permittivity, lined up at the far atoms. As a check, HSE06 relaxed each state again in a cell of twice the area, without that search. A layer's band edges are calculated apart, in the same functional on a k-mesh, and lined up by the potential at its inner atoms. They are the bulk material's, and lack a thin layer's confinement, though a monolayer's are those of the lone sheet. A crystal's have r²SCAN's shift from spin–orbit coupling, which nothing else has, and a glass's lie in the tails of its bands. No energy has vibrations or temperature.", "known_errors": "Against 10 measured levels of dangling bonds at Si and SiC under SiO₂, HSE06 was 0.58 eV off on average (28% of the gap). That failed our check, as it did no better between like cases than predicting no change. On Si its +1/0 levels were on average 0.31 eV too low (28%), and its 0/−1 levels 0.13 eV too high (12%). On SiC those of a C adatom over a second-layer C, which may not be the measured centre, were 2.01 eV too high (62%). Against 46 measured levels of main-group defects in bulk crystals, placed in the middle of such stacks' channels, HSE06 gave a value for 43, and was 0.13 eV off on average (7% of the gap). That missed our marks, but beat predicting no change between like cases. Against 24 measured levels of transition metals placed likewise, HSE06 was 0.18 eV off on average (13% of the gap). That passed our check. Against 9 measured levels in insulators, which are less surely assigned, HSE06 gave a value for 7, and was 0.54 eV off on average (8% of the insulator's calculated gap), mostly too low. That missed our marks, but beat predicting no change between like cases. Against 36 measured valence offsets at insulators, HSE06 was 0.73 eV off on average (36% of their size), mostly too low. That missed our marks, but beat predicting no change between like cases. HSE06's isotropic hyperfine couplings were a median of 22% from 9 measured ones. That missed our marks, but beat predicting no change between like cases. A 4×4 k-mesh moved r²SCAN's formation energies of seven defects by up to 0.03 eV (about 1%) in a stack on Si that is 12 Å wide, and a Si vacancy's by 0.18 eV (about 5%) in one of 11 Å. The search for forms had one round unless the method says two, and it can miss a lower one, above all in a glass. After one round, a harder search put some charge over 0.1 eV lower in r²SCAN in 18 of 70 random defects, by 0.55 eV on average (19% of those formation energies) and up to 1.3. After two, a third round did so in 8 of 50 others, by 0.47 eV on average (23% of those formation energies) and up to 1.0. A state with fewer than two unpaired electrons had our DFT code's light search for lower electronic states, and its standard one lowered none of 180 such states. In 139 defects, VASP's r²SCAN levels on the same structures differed by 0.02 eV on average (0.8% of the first layer's HSE06 gap).", "notes": ["In r²SCAN charge +2 lies 0.48 eV lower, by its relaxation alone, once the defect has moved to a site nearby, which isn't counted here.", "In HSE06's charge +2 the stack has rebonded well beyond the defect, and an atom over 5 Å away has moved by over 1 Å. Its energy and levels include that rearrangement.", "No vacancy was annealed. An ionic glass can close up around an ionised one, so charge +2 may reach lower forms, which would raise its levels. In two bulk cells of amorphous IGZO, anneals gained 0.5 to 0.9 eV, though much of that may have been the glass's own ageing."], "conventions": "Edges, levels and orbitals count from each functional's own valence edge of amorphous La₂O₃, where that layer comes nearest to the defect. A formation energy has the Fermi level there, and exchanges atoms with O₂ molecules. Atoms keep their numbers in the clean stack. The near atoms' places count from the defect's centre, with z across the layers. Each is at its periodic image nearest that, so a bond may cross the cell's edge. An IAO charge is an atom's charge in our DFT code's intrinsic atomic orbitals. A distortion includes any shift of whole layers against each other, which so small a cell can exaggerate.", "the_site_in_the_clean_stack_in_HSE06": {"atoms": [{"atom": "O55", "bonds_angstrom": ["Hf 2.040", "Hf 2.085", "Hf 2.207"], "bond_angles_degrees": [107.8, 114.3, 127.5], "iao_charge": -0.79}], "distances_between_its_neighbours_angstrom": [3.43, 3.61, 3.7]}, "band_edges_eV": {"HSE06": {"amorphous La₂O₃": {"valence": 0.0, "conduction": 4.72}, "amorphous HfO₂": {"valence": -0.68, "conduction": 4.88}}, "HISS": {"amorphous La₂O₃": {"valence": 0.0, "conduction": 5.35}, "amorphous HfO₂": {"valence": -0.83, "conduction": 5.52}}, "TASK": {"amorphous La₂O₃": {"valence": 0.0, "conduction": 4.85}, "amorphous HfO₂": {"valence": -0.68, "conduction": 4.64}}, "r²SCAN": {"amorphous La₂O₃": {"valence": 0.0, "conduction": 3.73}, "amorphous HfO₂": {"valence": -0.56, "conduction": 3.89}}}, "lowest held charges as the Fermi level rises through the gap of amorphous La₂O₃": {"HSE06": ["+2", "+1", "0"], "HISS": ["+2", "+1", "0"], "TASK": ["+2", "+1", "0"], "r²SCAN": ["+2", "+1", "0"]}, "charge_transition_levels": [{"charges": "+2/+1", "eV": {"HSE06": 2.51, "HISS": 2.99, "TASK": 1.51, "r²SCAN": 1.77}, "against amorphous La₂O₃": {"in the gap": ["HSE06", "HISS", "TASK", "r²SCAN"]}, "in_HSE06": {"both_charges_can_be_the_lowest": true, "mass_weighted_distortion_angstrom_root_u": 22.3, "note": "The two charges differ in their bonds, so the distortion and any relaxation energy include that rebonding, which may have a barrier.", "from the edges of amorphous La₂O₃, eV": {"over_valence": 2.51, "under_conduction": 2.21}, "from the edges of amorphous HfO₂, eV": {"over_valence": 3.19, "under_conduction": 2.37}, "at the fixed atoms of charge +2": {"vertical_level_eV": 4.14, "relaxation_energy_eV": 1.63}, "at the fixed atoms of charge +1": {"vertical_level_eV": 1.47, "relaxation_energy_eV": 1.04}, "eV in a cell of twice the area": 2.4}}, {"charges": "+1/0", "eV": {"HSE06": 3.15, "HISS": 3.64, "TASK": 2.7, "r²SCAN": 2.52}, "against amorphous La₂O₃": {"in the gap": ["HSE06", "HISS", "TASK", "r²SCAN"]}, "in_HSE06": {"both_charges_can_be_the_lowest": true, "note": "The two charges differ in their bonds, so the distortion and any relaxation energy include that rebonding, which may have a barrier.", "from the edges of amorphous La₂O₃, eV": {"over_valence": 3.15, "under_conduction": 1.58}, "from the edges of amorphous HfO₂, eV": {"over_valence": 3.82, "under_conduction": 1.73}, "at the fixed atoms of charge +1": {"vertical_level_eV": 4.12, "relaxation_energy_eV": 0.97}, "at the fixed atoms of charge 0": {"vertical_level_eV": 2.13, "relaxation_energy_eV": 1.01}, "eV in a cell of twice the area": 3.16}}], "U = E(q+1) + E(q−1) − 2E(q), in eV, by q": {"+1": {"HSE06": 0.64, "HISS": 0.65, "TASK": 1.19, "r²SCAN": 0.75}}, "charge_states": [{"charge": "+2", "formation_energy_eV": {"HSE06": 0.99, "HISS": 0.46, "r²SCAN": 2.64}, "in_HSE06": {"net_spin_moment_mu_B": 0, "atoms": [{"atom": "Hf108", "bonds_angstrom": {"O206": 1.955, "O149": 1.971, "O163": 2.023, "O208": 2.166, "O169": 2.178, "O174": 2.812}, "iao_charge": 1.52, "iao_charge_in_the_clean_stack": 1.51}, {"atom": "Hf106", "bonds_angstrom": {"O152": 2.036, "O179": 2.091, "O162": 2.141, "O194": 2.157, "O183": 2.176, "O157": 2.226, "O172": 2.229}, "iao_charge": 1.51, "iao_charge_in_the_clean_stack": 1.56}, {"atom": "Hf109", "bonds_angstrom": {"O185": 1.933, "O195": 1.999, "O176": 2.063, "O174": 2.11, "O172": 2.169, "O142": 2.819}, "iao_charge": 1.51, "iao_charge_in_the_clean_stack": 1.58}, {"atom": "La13", "bonds_angstrom": {"O204": 2.283, "O37": 2.397, "O76": 2.451, "O69": 2.454, "O38": 2.509, "O44": 2.714}, "iao_charge": 1.08, "iao_charge_in_the_clean_stack": 1.11}, {"atom": "O41", "bonds_angstrom": {"La25": 2.395, "La6": 2.506, "La31": 2.544, "La27": 2.561}, "bond_angles_degrees": [87.5, 99.1, 100.5, 105.2, 113.0, 149.1], "iao_charge": -0.76, "iao_charge_in_the_clean_stack": -0.76}, {"atom": "La14", "bonds_angstrom": {"O181": 2.288, "O79": 2.369, "O57": 2.371, "O76": 2.416, "O197": 2.458}, "iao_charge": 1.11, "iao_charge_in_the_clean_stack": 1.14}, {"atom": "O47", "bonds_angstrom": {"La2": 2.33, "La21": 2.358, "La26": 2.557, "La4": 2.721}, "bond_angles_degrees": [91.7, 93.0, 97.3, 99.4, 119.7, 143.4], "iao_charge": -0.74, "iao_charge_in_the_clean_stack": -0.78}, {"atom": "La26", "bonds_angstrom": {"O81": 2.283, "O40": 2.363, "O62": 2.476, "O47": 2.557, "O65": 2.613, "O75": 2.66, "O135": 2.738}, "iao_charge": 1.14, "iao_charge_in_the_clean_stack": 1.14}], "distances_across_the_defect_angstrom": {"Hf108–Hf109": 3.66, "Hf106–Hf109": 3.88, "Hf108–Hf106": 3.99}, "new_bonds_angstrom": {"La26–O47": 2.56, "La27–O41": 2.56, "Hf108–O174": 2.81, "Hf109–O142": 2.82}, "broken_bonds_angstrom": {"La13–O41": 3.93, "La14–O47": 4.21, "La26–O190": 3.34, "La32–O206": 3.46, "Hf107–O152": 3.37}, "largest_move_of_a_host_atom_angstrom": {"within 5 Å": 0.9, "beyond": 1.04}, "localised_orbitals": [{"eV": 3.95, "spin": "both", "filling": 0.0, "share_on_the_near_atoms": 0.78, "largest_shares": {"Hf108": 0.21, "Hf109": 0.11, "Hf106": 0.11, "O152": 0.09}}], "included_correction_for_periodic_images_eV": 0.17, "near_atoms_angstrom": {"O152": [-1.85, 0.42, -0.72], "Hf108": [1.58, 0.86, -1.17], "Hf106": [-1.51, -1.58, -0.52], "O172": [-0.61, -1.69, 1.52], "O174": [1.97, -1.3, 0.58], "Hf109": [0.98, -0.39, 2.21], "O208": [0.74, 2.56, -0.14], "O206": [1.39, -0.69, -2.35], "O169": [-0.04, 1.68, -2.38], "O195": [1.75, 1.43, 1.9], "Hf130": [-1.23, 2.59, -0.95], "O205": [-1.95, 2.11, 0.98], "O157": [0.19, -2.94, -0.99], "O176": [-0.69, 0.31, 3.18], "O194": [-1.23, -1.54, -2.66], "O183": [-2.96, -1.18, 1.05], "O163": [3.37, 0.59, -0.27], "O162": [-1.96, -3.52, 0.26], "O149": [2.7, 2.06, -2.27], "O179": [-3.3, -2.07, -1.46], "O142": [1.15, -3.2, 2.45], "O185": [2.08, -0.39, 3.8], "O62": [-2.46, -1.68, -5.08], "O135": [-4.77, -2.25, -3.59], "O65": [4.09, -1.29, -4.8], "O81": [-4.75, 1.07, -5.75], "La26": [-4.65, -1.18, -6.11], "La21": [-2.92, 1.82, -7.39], "La27": [1.43, 1.93, 8.18], "O75": [-3.27, -2.83, -7.67], "O40": [4.58, -1.73, -7.58], "O47": [-4.17, 0.04, -8.31], "La4": [4.19, 0.39, -8.86], "O69": [2.06, 1.51, -9.51], "O37": [4.78, 2.64, -9.16], "La2": [-4.04, -1.79, -9.74], "O41": [1.88, 2.74, 10.56], "O38": [3.46, -5.4, -9.37], "La31": [-0.09, 1.31, 11.3], "O197": [-2.56, 0.64, 11.18], "La13": [3.07, 3.46, -10.62], "O204": [1.06, 4.55, -10.65], "La6": [4.35, 3.1, 10.47], "O57": [-4.25, 2.98, 10.68], "La25": [1.18, 5.0, 10.93], "O181": [-3.32, 3.74, -11.41], "O79": [-4.83, -0.47, -11.66], "La14": [-4.15, 1.74, -12.16], "O76": [4.47, 2.19, -12.18], "O44": [4.22, 5.33, -12.22]}}, "change of HSE06's formation energy in a cell of twice the area, eV": 0.15}, {"charge": "+1", "formation_energy_eV": {"HSE06": 3.5, "HISS": 3.44, "r²SCAN": 4.4}, "in_HSE06": {"net_spin_moment_mu_B": 1, "atoms": [{"atom": "Hf108", "bonds_angstrom": {"O206": 1.975, "O163": 2.057, "O149": 2.119, "O169": 2.141, "O194": 2.25, "O208": 2.655}, "iao_charge": 1.39, "iao_charge_in_the_clean_stack": 1.51}, {"atom": "Hf106", "bonds_angstrom": {"O183": 2.077, "O194": 2.106, "O179": 2.129, "O162": 2.168, "O172": 2.197, "O152": 2.223, "O157": 2.56}, "iao_charge": 1.44, "iao_charge_in_the_clean_stack": 1.56}, {"atom": "Hf109", "bonds_angstrom": {"O185": 1.976, "O195": 2.025, "O174": 2.074, "O176": 2.097, "O172": 2.193}, "iao_charge": 1.46, "iao_charge_in_the_clean_stack": 1.58}, {"atom": "La28", "bonds_angstrom": {"O49": 2.377, "O71": 2.421, "O166": 2.465, "O69": 2.479, "O87": 2.546, "O43": 2.634}, "iao_charge": 1.19, "iao_charge_in_the_clean_stack": 1.21}, {"atom": "O64", "bonds_angstrom": {"La21": 2.223, "La17": 2.357, "La35": 2.439, "La26": 2.71}, "bond_angles_degrees": [93.8, 93.9, 96.6, 97.8, 119.2, 143.4], "iao_charge": -0.67, "iao_charge_in_the_clean_stack": -0.69}, {"atom": "Hf92", "bonds_angstrom": {"O62": 1.919, "O200": 1.96, "O135": 2.109, "O42": 2.146, "O179": 2.229, "O134": 2.453}, "iao_charge": 1.47, "iao_charge_in_the_clean_stack": 1.51}, {"atom": "O194", "bonds_angstrom": {"Hf114": 2.106, "Hf106": 2.106, "Hf108": 2.25, "La35": 2.659}, "bond_angles_degrees": [94.3, 99.7, 101.1, 112.6, 114.8, 129.4], "iao_charge": -0.77, "iao_charge_in_the_clean_stack": -0.76}], "distances_across_the_defect_angstrom": {"Hf108–Hf106": 3.62, "Hf106–Hf109": 3.64, "Hf108–Hf109": 3.68}, "new_bonds_angstrom": {"La26–O64": 2.71, "La35–O80": 2.83, "Hf108–O194": 2.25, "Hf128–O206": 2.47}, "broken_bonds_angstrom": {"La28–O64": 3.81, "Hf92–O194": 3.85}, "largest_move_of_a_host_atom_angstrom": {"within 5 Å": 1.07, "beyond": 0.72}, "hirshfeld_spins": {"Hf108": 0.29, "Hf106": 0.2, "Hf109": 0.2}, "hyperfine_couplings_MHz": [{"atom": "Hf108", "isotope": "Hf-177", "isotropic": 175.5, "principal_values": [161.2, 165.8, 199.6]}, {"atom": "Hf109", "isotope": "Hf-177", "isotropic": 77.1, "principal_values": [66.6, 68.0, 96.8]}, {"atom": "Hf106", "isotope": "Hf-177", "isotropic": 77.4, "principal_values": [67.7, 72.0, 92.6]}, {"atom": "O194", "isotope": "O-17", "isotropic": -13.9, "principal_values": [-22.3, -9.8, -9.6]}], "localised_orbitals": [{"eV": 1.86, "spin": "up", "filling": 1.0, "share_on_the_near_atoms": 0.89, "largest_shares": {"Hf108": 0.24, "Hf106": 0.15, "Hf109": 0.15, "O194": 0.07}}, {"eV": 3.91, "spin": "down", "filling": 0.0, "share_on_the_near_atoms": 0.85, "largest_shares": {"Hf108": 0.22, "Hf106": 0.17, "Hf109": 0.14, "O194": 0.06}}, {"eV": 4.78, "spin": "up", "filling": 0.0, "share_on_the_near_atoms": 0.69, "largest_shares": {"Hf108": 0.2, "Hf106": 0.13, "Hf130": 0.08, "O169": 0.04}}], "included_correction_for_periodic_images_eV": 0.04, "near_atoms_angstrom": {"Hf106": [-1.46, -1.45, -0.37], "Hf108": [1.37, 0.5, -1.54], "O194": [-0.39, -0.81, -2.06], "Hf109": [1.0, -0.27, 2.05], "O172": [-0.54, -1.76, 1.61], "O174": [2.11, -1.52, 0.82], "O208": [0.74, 2.74, -0.26], "O205": [-1.91, 2.0, 0.83], "O152": [-2.69, 0.27, -1.05], "O169": [-0.11, 1.72, -2.5], "O195": [1.77, 1.6, 1.88], "Hf130": [-1.18, 2.7, -0.99], "O163": [3.07, 0.44, -0.38], "O176": [-0.68, 0.33, 3.16], "O183": [-2.89, -1.09, 1.09], "O157": [0.36, -3.11, -1.07], "O206": [2.08, -0.88, -2.76], "Hf114": [0.61, -2.34, -3.11], "O162": [-1.86, -3.49, 0.27], "O149": [2.63, 1.99, -2.35], "O179": [-3.03, -2.2, -1.59], "O185": [2.1, -0.31, 3.69], "La35": [-1.28, 0.39, -4.26], "O42": [-0.96, -3.89, -3.07], "O87": [1.26, 1.76, -4.81], "O62": [-2.3, -1.88, -4.7], "Hf92": [-2.96, -3.27, -3.55], "O134": [-3.05, -4.96, -1.78], "O135": [-4.78, -2.21, -3.55], "O64": [-2.16, 0.09, -6.52], "La17": [-1.03, -1.95, -6.86], "La26": [-4.5, -1.1, -5.84], "O200": [-3.16, -4.62, -4.95], "O166": [3.17, 1.11, -6.86], "La28": [0.96, 2.11, -7.31], "O43": [0.63, -0.46, -7.79], "La21": [-3.06, 1.83, -7.57], "O49": [2.05, 4.22, -7.2], "O71": [-1.14, 2.92, -8.2], "O69": [2.01, 1.64, -9.51]}}, "change of HSE06's formation energy in a cell of twice the area, eV": 0.03, "higher_forms_without_the_electronic_search": {"r²SCAN": [{"eV_higher": 0.25, "net_spin_moment_mu_B": 1}]}}, {"charge": "0", "formation_energy_eV": {"HSE06": 6.65, "HISS": 7.09, "r²SCAN": 6.92}, "in_HSE06": {"net_spin_moment_mu_B": 0, "atoms": [{"atom": "Hf108", "bonds_angstrom": {"O206": 1.985, "O163": 2.08, "O169": 2.118, "O149": 2.186, "O194": 2.293}, "iao_charge": 1.27, "iao_charge_in_the_clean_stack": 1.51}, {"atom": "Hf106", "bonds_angstrom": {"O183": 2.073, "O194": 2.113, "O152": 2.193, "O179": 2.195, "O162": 2.211, "O172": 2.225}, "iao_charge": 1.32, "iao_charge_in_the_clean_stack": 1.56}, {"atom": "Hf109", "bonds_angstrom": {"O195": 2.053, "O185": 2.054, "O174": 2.084, "O176": 2.126, "O172": 2.173}, "iao_charge": 1.41, "iao_charge_in_the_clean_stack": 1.58}, {"atom": "La28", "bonds_angstrom": {"O49": 2.37, "O71": 2.426, "O166": 2.456, "O69": 2.513, "O87": 2.55, "O43": 2.641}, "iao_charge": 1.18, "iao_charge_in_the_clean_stack": 1.21}, {"atom": "O64", "bonds_angstrom": {"La21": 2.217, "La17": 2.354, "La35": 2.453, "La26": 2.729}, "bond_angles_degrees": [93.2, 93.9, 96.0, 97.1, 119.7, 143.9], "iao_charge": -0.67, "iao_charge_in_the_clean_stack": -0.69}, {"atom": "Hf92", "bonds_angstrom": {"O62": 1.927, "O200": 1.963, "O135": 2.115, "O42": 2.144, "O179": 2.246, "O134": 2.42}, "iao_charge": 1.48, "iao_charge_in_the_clean_stack": 1.51}, {"atom": "O194", "bonds_angstrom": {"Hf114": 2.074, "Hf106": 2.113, "Hf108": 2.293, "La35": 2.571}, "bond_angles_degrees": [97.4, 99.4, 101.1, 102.6, 120.7, 130.3], "iao_charge": -0.76, "iao_charge_in_the_clean_stack": -0.76}, {"atom": "O157", "bonds_angstrom": {"Hf104": 2.063, "Hf97": 2.148, "Hf114": 2.15}, "bond_angles_degrees": [105.9, 111.1, 137.2], "iao_charge": -0.8, "iao_charge_in_the_clean_stack": -0.82}], "distances_across_the_defect_angstrom": {"Hf108–Hf106": 3.44, "Hf106–Hf109": 3.46, "Hf108–Hf109": 3.51}, "new_bonds_angstrom": {"La26–O64": 2.73, "La35–O80": 2.93, "Hf108–O194": 2.29, "Hf128–O206": 2.39}, "broken_bonds_angstrom": {"La28–O64": 3.78, "Hf92–O194": 3.71, "Hf106–O157": 2.92, "Hf108–O208": 2.93}, "largest_move_of_a_host_atom_angstrom": {"within 5 Å": 0.93, "beyond": 0.71}, "localised_orbitals": [{"eV": 2.45, "spin": "both", "filling": 1.0, "share_on_the_near_atoms": 0.89, "largest_shares": {"Hf108": 0.24, "Hf106": 0.2, "Hf109": 0.16, "O194": 0.05}}], "included_correction_for_periodic_images_eV": 0.0, "near_atoms_angstrom": {"Hf106": [-1.43, -1.31, -0.33], "Hf108": [1.33, 0.38, -1.51], "Hf109": [0.96, -0.23, 1.93], "O194": [-0.44, -0.92, -2.16], "O172": [-0.57, -1.75, 1.67], "O174": [2.13, -1.58, 0.85], "O152": [-2.63, 0.4, -1.0], "O205": [-1.95, 1.99, 0.93], "O169": [-0.09, 1.65, -2.45], "Hf130": [-1.24, 2.51, -0.95], "O208": [0.62, 2.92, -0.22], "O195": [1.75, 1.67, 1.86], "O163": [3.05, 0.4, -0.35], "O176": [-0.67, 0.34, 3.15], "O183": [-2.92, -1.08, 1.08], "O157": [0.51, -3.32, -1.19], "O206": [2.08, -1.0, -2.72], "O162": [-1.76, -3.43, 0.21], "O149": [2.62, 1.96, -2.3], "Hf114": [0.6, -2.43, -3.14], "O179": [-3.02, -2.12, -1.6], "Hf104": [1.81, -3.64, 0.39], "O185": [2.09, -0.26, 3.64], "La35": [-1.24, 0.34, -4.25], "O42": [-0.97, -3.93, -3.11], "Hf97": [-0.88, -4.95, -1.14], "O87": [1.26, 1.7, -4.76], "O62": [-2.3, -1.89, -4.72], "Hf92": [-2.97, -3.26, -3.53], "O134": [-3.03, -4.92, -1.77], "O135": [-4.79, -2.19, -3.56], "O64": [-2.14, 0.08, -6.52], "La17": [-1.03, -1.97, -6.87], "La26": [-4.5, -1.1, -5.82], "O200": [-3.18, -4.61, -4.94], "O166": [3.18, 1.13, -6.84], "La28": [0.97, 2.1, -7.27], "O43": [0.64, -0.46, -7.79], "La21": [-3.05, 1.82, -7.55], "O49": [2.07, 4.2, -7.21], "O71": [-1.12, 2.9, -8.2], "O69": [2.01, 1.63, -9.5]}}, "change of HSE06's formation energy in a cell of twice the area, eV": 0.05, "higher_forms_without_the_electronic_search": {"HSE06": [{"eV_higher": 0.14, "net_spin_moment_mu_B": 0}], "r²SCAN": [{"eV_higher": 0.16, "net_spin_moment_mu_B": 0}]}}], "to_add_to_HSE06's_formation_energies_eV": {"with O from amorphous HfO₂ that is in equilibrium with the element Hf": -5.2}, "charges_tried_and_not_held": {"HSE06": {"−1": "an electron lay in the stack's own empty states, wholly or in part"}, "r²SCAN": {"−1": "an electron lay in the stack's own empty states, wholly or in part"}}, "agreement_of_the_functionals": {"formation_energies_of_one_sign": "3 of 3"}, "run_times": ["r²SCAN relaxation in our DFT code (210 atoms): 86 s on 16 vCPUs (AMD EPYC).", "search of the defect's forms with the learned potential PET-MAD, 2 runs (209 atoms): 170 to 270 s each on 16 vCPUs (AMD EPYC).", "r²SCAN single point with a search for lower states in our DFT code (210 atoms): 409 s on 16 vCPUs (AMD EPYC).", "r²SCAN rough single points on the proposed forms in our DFT code, 2 runs (209 atoms): 155 to 202 s each on 16 vCPUs (Intel Xeon, Intel Xeon 6975P-C).", "r²SCAN relaxation in our DFT code, 13 runs (209 to 210 atoms): 14 to 34 s each on one H100.", "relaxations with a learned potential, and not DFT, 6 runs (209 atoms): 7 to 19 s each on one shared H100.", "r²SCAN single point with a search for lower states in our DFT code, 5 runs (209 atoms): 17 to 29 s each on one H100.", "HSE06 relaxation in our DFT code, 2 runs (210 to 420 atoms): 26 to 34 s each on one H200.", "HSE06 single point with a search for lower states in our DFT code (210 atoms): 53 s on one H200.", "HSE06 relaxation in our DFT code, 8 runs (209 to 419 atoms): 23 to 140 s each on one H100.", "HSE06 single point with a search for lower states in our DFT code, 7 runs (209 atoms): 49 to 71 s each on one H100.", "HISS single point with a search for lower states in our DFT code, 3 runs (209 atoms): 67 to 84 s each on one H100.", "HISS single point with a search for lower states in our DFT code (210 atoms): 81 s on one H200.", "TASK single point with a search for lower states in our DFT code, 3 runs (209 atoms): 18 to 29 s each on one H100.", "TASK single point with a search for lower states in our DFT code (210 atoms): 364 s on 16 vCPUs (AMD EPYC)."]}